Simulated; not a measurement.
{"formula": "Sr2CrMoO6", "space_group": "P2_1/c", "property": "band gap and magnetic moments under pressure", "method": {"name": "r²SCAN+U (U = 1 eV on Cr and 2.7 eV on Mo), from cells of slightly less and more volume with the shape and atoms relaxed, at 0 K", "program": "dft", "known_error": "In our tests of r²SCAN on nine mostly stiff crystals without moments, the gap's dE/d ln V was on average 1.0 eV from the measured one and its dE/dP 7 meV per GPa, though a soft crystal's error per GPa can be many times that, and those tests say nothing of a magnet's slopes."}, "notes": ["The remaining notes are on the crystal's structure and ground state.", "The gap in r²SCAN+U may be too narrow, but a U on Mo or W can also open a gap in a crystal that is really a metal.", "r²SCAN+U can choose the wrong magnetic order, or give one to a crystal that really has none."], "caution": "Some of these results are doubtful; see the notes after them.", "structure": {"cell": {"a": 5.544, "b": 5.517, "c": 9.651, "beta": 125.2}, "sites": [["Sr", "4e", 0.2497, 0.0035, 0.7492], ["Cr", "2a", 0, 0, 0], ["Mo", "2d", 0.5, 0, 0.5], ["O", "4e", 0.2148, -0.0007, 0.2489], ["O", "4e", 0.2605, 0.7457, 0.0186], ["O", "4e", 0.2779, 0.2494, 0.0161]], "relaxed_in": "r²SCAN+U (U = 1 eV on Cr and 2.7 eV on Mo)", "starting_structure": "a calculated one from the Alexandria database"}, "values": {"gap_slope_with_pressure_meV_per_GPa": null, "gap_slope_with_log_volume_eV": null, "least_direct_gap_slope_with_log_volume_eV": null, "log_moment_slope_with_log_volume": 0.42, "hydrostatic_bulk_modulus_GPa": 178}, "ground_state": {"method": "r²SCAN+U", "program": "dft", "energy_above_hull_meV_per_atom": 0, "band_gap_eV": 0.57, "magnetic_order": "ferrimagnetic"}, "notes_on_the_results": {"notes": ["With 2% less and more volume (steps of 0.02 in ln V), and the shape and atoms relaxed, in the same magnetic order, the pressure changes by +3.71 and −3.40 GPa, which is a bulk modulus of 178 GPa. Each 1% of volume changes a by 0.30%, b by 0.34% and c by 0.32%, and the angles too.", "The r²SCAN+U gap changes by −54 meV when squeezed and by +37 meV when stretched. Those make no single slope. The squeezed side alone gives a dE/d ln V of 2.71 eV and the stretched side 1.83, and neither counts as a result.", "The least direct gap changes by +10 meV when squeezed and by +7 meV when stretched. Those make no single slope. The squeezed side alone gives a dE/d ln V of −0.49 eV and the stretched side 0.37, and neither counts as a result.", "The integral of the spin density's size, which is 0.39 μB per atom, changes by −0.86% when squeezed and by +0.84% when stretched, so d ln m/d ln V is 0.42. The net moment doesn't change.", "Its elastic constants didn't settle whether the structure is mechanically stable, and these results are for it with its symmetry kept."]}, "run_times": {"this_property": ["r²SCAN+U relaxation in a fixed cell, 9 runs (20 atoms, 150 k-points, spin-polarised): from 25 s (1 step) to 86 s (8 steps) on 16 vCPUs (AMD EPYC), summing to 9.9 min.", "r²SCAN+U single point with band energies, 3 runs (20 atoms, 150 k-points, spin-polarised): from 19 s (bands at 48 k-points) to 29 s (bands at 49 k-points) on 16 vCPUs (AMD EPYC), summing to 74 s.", "Together these used 3.0 vCPU-hours."]}}